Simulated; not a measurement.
{"film": "amorphous SrTiO₃", "guest": "Ir", "charge": "0", "method": "Plane-wave PAW DFT in our DFT code, at Γ, in fixed periodic cells with one added atom of the guest. Many starts were proposed by a learned potential, and r²SCAN found every structure here, with a cutoff of 330 eV, coarse grids and a held total spin. Energies are single points at those structures, with a free spin and the program's search for lower electronic states, in r²SCAN, r²SCAN+rVV10 and PBEsol at 570 eV, and in HSE06 and DD-PBE0 at 510 eV. (The cutoffs are smooth, and the program's warnings quote their upper ends, 10% higher.) Another method may prefer another site, spin or path than r²SCAN's. DD-PBE0 is PBE0 with 1/ε∞ of exact exchange, here 0.26. A full shell with a wide gap was tested for a magnetic state only in r²SCAN. There is no spin–orbit coupling, and no thermal or zero-point term. A cell's highest filled and lowest empty Kohn–Sham levels are given where they lie at the guest, shifted for its images, which can put them outside the gap.", "cells": "The film is modelled by 6 periodic cells, with no surface, which were chosen from 8 for a low energy and a wide gap. First the learned potential PET-MAD-S 1.6 quenched them from the melt at a median rate of about 60 K/ps, with springs to keep hot anions from pairing. r²SCAN, in an earlier build of our DFT code, then aged each by keeping whichever of over 100 local disturbances lowered it, and r²SCAN+rVV10 relaxed it to zero stress. This record uses 2 of them.", "check_against_measurements": "This film and charge haven't been checked. In the method's main check, which it missed, singly charged ions' barriers in SiO₂ and As₂Se₃ were about a quarter too low. Six looser comparisons were from 56% too low to 31% too high, and four disputed or doubtful measurements were missed by factors of 2 to 9.", "known_errors": "Cells' barriers scatter by a median 21% of their mean. A missed chain leaves a barrier too high, and a missed site too low. Searched twice as hard from another seed, 11 barriers under 2.8 eV moved by a mean of 7% (37% at worst). Higher ones are usually too high: 11 moved by a mean of 12% (39% at worst), mostly downwards. The RPA, at r²SCAN's structures, differed from 113 full shells' barriers by a mean of 4%, and VASP's r²SCAN from 14 barriers by 1%. In cells four times as large, 9 barriers at charge +1 moved by a mean of 1.4%, and 3 other saddles weren't found again. Real films have rarer and deeper traps, and other defects, than a few small cells do.", "film_alone": {"atoms_in_a_cell": {"O": 63, "Sr": 21, "Ti": 21}, "density_g_per_cm3": 4.22, "r²SCAN_permittivity_at_Γ_as_a_median_of_three_cells": {"static": 15.32, "optical": 3.8}, "gap_at_Γ_eV": {"r²SCAN": 3.57, "r²SCAN+rVV10": 3.56, "PBEsol": 3.17, "HSE06": 4.8, "DD-PBE0": 5.67}}, "definitions": "A cell's barrier is the highest top on the lowest chain of hops found that takes the guest from its lowest site to a site at least 10 Å away, and counts from the lowest site. The search, in r²SCAN, pulled the guest from the low sites in many directions, ran elastic bands between some of them, converged the saddles that mattered, and relaxed to both sides of each. The other methods were run only at the first site and r²SCAN's one or two highest tops, so they can miss their own highest. It's that atom's own barrier, with no field and no other defect. The charge is the whole cell's, and the barrier has no correction for its images. The film's strain energy is that of its atoms as they stand, with the guest taken away, over the untouched film. Its lasting change compares the last site with the first, each emptied and relaxed. Two of the film's atoms count as bonded up to 0.33 Å over their covalent radii's sum, unless both are Si, Ge, B or P and they share two or more N, O or C neighbours. A bond is listed as broken or made only if their distance also changes by over 0.5 Å, and a metal's contacts with metals, Si or Ge aren't listed.", "this_charge's_mean_energy_over_the_stablest_at_mid-gap_eV": {"r²SCAN": 1.19, "HSE06": 1.64}, "mean_barrier_eV": {"r²SCAN": 1.88, "r²SCAN+rVV10": 1.87, "PBEsol": 1.76, "HSE06": 1.92, "DD-PBE0": 1.94}, "methods_spread_percent_of_r²SCAN's": 10, "methods_agree_on_the_cells'_order": true, "rates": {"about": "log₁₀ of the rate a second of such a move, from each method's mean barrier, with an assumed prefactor of 10¹³ a second, no field, and the film and the charge unchanged. An error of 0.2 eV is 1.5 powers of ten at 400 °C.", "100 °C": {"r²SCAN": -12.4, "r²SCAN+rVV10": -12.3, "PBEsol": -10.8, "HSE06": -12.9, "DD-PBE0": -13.2, "r²SCAN's_slowest_and_fastest_cells": [-14.2, -10.5]}, "400 °C": {"r²SCAN": -1.1, "r²SCAN+rVV10": -1.0, "PBEsol": -0.2, "HSE06": -1.4, "DD-PBE0": -1.5, "r²SCAN's_slowest_and_fastest_cells": [-2.1, 0.0]}}, "by_cell": {"cell 1": {"search": "9 paths that a learned potential proposed, 220 pulls and 11 bands met 128 sites and 47 converged saddles, in 10,055 force calls, of which the last 3,825 gained little or nothing.", "barrier_eV": {"r²SCAN": 1.74, "r²SCAN+rVV10": 1.75, "PBEsol": 1.69, "HSE06": 1.72, "DD-PBE0": 1.74}, "r²SCAN": {"lowest_site": {"film's_bonds_changed": {"broken": {"Sr–O": 10, "Ti–O": 2}, "made": {"Sr–O": 10, "Ti–O": 2}}, "neighbours_Å": "O 1.98, O 1.98, Ti 2.45, Sr 3.02, Sr 3.72", "guest's_Bader_charge_e": -0.05, "cell's_moment_μB": 1.0, "guest's_Hirshfeld_moment_μB": 0.75, "highest_filled_level": {"over_the_film's_valence_edge_eV": 1.49, "share_on_the_guest": 0.59}, "lowest_empty_level": {"over_the_film's_valence_edge_eV": 2.77, "share_on_the_guest": 0.63}, "film's_strain_energy_eV": 1.36, "atoms_within_3.6_Å_of_the_guest_xyz": "O 1.32 1.35 0.60; O -0.64 -1.82 -0.42; Ti 1.41 0.04 2.00; Ti -1.16 -1.89 1.66; O 0.01 -0.89 2.87; Sr 2.01 -2.09 -0.82; O -2.85 -1.30 0.69; O 2.69 -1.06 1.42; Ti -2.48 -1.71 -1.22; O 1.26 -1.05 -2.93; Sr 0.85 3.01 -1.27; O -1.58 -1.16 -2.84; O -1.70 2.93 -0.83"}, "highest_top": {"distance_from_the_lowest_site_Å": 10.4, "film's_bonds_changed_since_then": {"broken": {"Sr–O": 13, "Ti–O": 4}, "made": {"Sr–O": 10, "Ti–O": 3}}, "neighbours_Å": "O 1.89, Ti 2.25, O 2.27, O 2.37, Sr 3.14, Sr 3.31, Ti 3.34", "guest's_Bader_charge_e": 0.2, "cell's_moment_μB": 1.0, "guest's_Hirshfeld_moment_μB": 0.67, "highest_filled_level": {"over_the_film's_valence_edge_eV": 1.87, "share_on_the_guest": 0.5}, "lowest_empty_level": {"over_the_film's_valence_edge_eV": 3.15, "share_on_the_guest": 0.35}, "film's_strain_energy_eV": 4.16, "atoms_within_3.6_Å_of_the_guest_xyz": "O 0.38 -0.86 1.64; Ti -1.34 1.63 0.79; O -1.72 1.05 -1.05; O 1.27 0.76 -1.85; O 0.95 -2.32 -1.43; Ti 1.08 2.44 -1.20; O 2.40 1.88 0.43; O -0.38 1.91 2.45; Sr 2.96 -0.97 -0.37; O -0.19 3.14 0.11; O -2.86 -1.43 0.37; Ti -3.06 -0.51 -1.09; Sr -1.19 -3.06 -0.43; Ti 1.41 2.20 2.07; O -2.03 -1.46 -2.23; Sr -0.07 -0.78 -3.32"}, "hops": [{"top_eV": 1.58, "neighbours_at_the_top_Å": "O 1.99, O 2.18, O 2.40, Ti 2.51, Sr 2.94, Sr 3.17", "next_site_eV": 0.28, "neighbours_there_Å": "O 1.88, O 1.93, Sr 3.02, Sr 3.03, Sr 3.84", "guest_moves_Å": 2.8, "film's_largest_move_Å": 2.4, "lesser_sites_passed": 4}, {"top_eV": 1.59, "neighbours_at_the_top_Å": "O 1.91, O 2.19, O 2.37, Sr 2.86, Sr 3.08", "next_site_eV": 0.09, "neighbours_there_Å": "O 1.92, O 1.94, Sr 3.05", "guest_moves_Å": 0.2, "film's_largest_move_Å": 1.9, "lesser_sites_passed": 3}, {"top_eV": 1.68, "neighbours_at_the_top_Å": "O 1.94, O 2.45, Sr 2.94, Sr 3.20, Sr 3.25", "next_site_eV": 0.43, "neighbours_there_Å": "O 1.96, O 2.00, Sr 2.87, Sr 3.12, Sr 3.31, Ti 3.49", "guest_moves_Å": 2.4, "film's_largest_move_Å": 1.0, "lesser_sites_passed": 1}, {"top_eV": 1.42, "neighbours_at_the_top_Å": "O 1.99, O 2.14, O 2.31, Ti 2.65, Sr 3.00", "next_site_eV": 0.04, "neighbours_there_Å": "O 1.90, O 1.97, Ti 2.53, Sr 3.21", "guest_moves_Å": 2.1, "film's_largest_move_Å": 0.7}, {"top_eV": 1.6, "neighbours_at_the_top_Å": "O 2.04, O 2.11, O 2.39, Sr 2.81", "next_site_eV": 0.03, "neighbours_there_Å": "O 1.91, O 1.99, Ti 2.30, Sr 3.51", "guest_moves_Å": 4.3, "film's_largest_move_Å": 1.0, "lesser_sites_passed": 6}, {"top_eV": 1.74, "neighbours_at_the_top_Å": "O 1.89, Ti 2.25, O 2.27, O 2.37, Sr 3.14, Sr 3.31, Ti 3.34", "next_site_eV": 1.27, "neighbours_there_Å": "O 1.89, O 2.03, Ti 2.36, Sr 3.08, Ti 3.14", "guest_moves_Å": 2.1, "film's_largest_move_Å": 1.0}], "film's_bonds_changed_at_the_end": {"broken": {"Sr–O": 13, "Ti–O": 4}, "made": {"Sr–O": 10, "Ti–O": 3}}, "lasting_change_in_the_film_eV": -0.05}}, "cell 2": {"search": "11 paths that a learned potential proposed, 412 pulls and 11 bands met 195 sites and 58 converged saddles, in 13,976 force calls, of which the last 3,812 gained little or nothing.", "barrier_eV": {"r²SCAN": 2.02, "r²SCAN+rVV10": 2.0, "PBEsol": 1.83, "HSE06": 2.12, "DD-PBE0": 2.13}, "r²SCAN": {"lowest_site": {"film's_bonds_changed": {"broken": {"Sr–O": 3}, "made": {"Sr–O": 1}}, "neighbours_Å": "O 1.91, O 1.98, Ti 2.54, Sr 3.08, Sr 3.44", "guest's_Bader_charge_e": -0.12, "cell's_moment_μB": 1.0, "guest's_Hirshfeld_moment_μB": 0.77, "highest_filled_level": {"over_the_film's_valence_edge_eV": 1.5, "share_on_the_guest": 0.58}, "lowest_empty_level": {"over_the_film's_valence_edge_eV": 2.41, "share_on_the_guest": 0.65}, "film's_strain_energy_eV": 1.19, "atoms_within_3.6_Å_of_the_guest_xyz": "O 1.16 1.40 -0.60; O -0.66 -1.48 1.13; Ti 1.11 -1.08 2.01; Ti -2.52 -0.93 1.34; Sr -2.00 2.24 -0.73; O 2.27 -1.90 0.91; Sr 2.78 -0.77 -1.33; O -2.79 0.88 1.36; O -0.55 1.84 -2.70; O 2.22 0.38 2.45; Sr -0.40 -3.25 -0.76; Ti 1.13 2.29 -2.25; Sr -0.68 -0.52 -3.33; O -3.05 -1.91 -0.07"}, "highest_top": {"distance_from_the_lowest_site_Å": 8.9, "film's_bonds_changed_since_then": {"broken": {"Sr–O": 6, "Ti–O": 1}, "made": {"Sr–O": 8}}, "neighbours_Å": "O 2.03, O 2.15, O 2.29, Sr 2.94, Sr 3.14, Sr 3.16", "guest's_Bader_charge_e": 0.12, "cell's_moment_μB": 1.0, "guest's_Hirshfeld_moment_μB": 0.74, "highest_filled_level": {"over_the_film's_valence_edge_eV": 2.64, "share_on_the_guest": 0.56}, "film's_strain_energy_eV": 1.54, "atoms_within_3.6_Å_of_the_guest_xyz": "O -0.47 1.93 0.40; O -0.61 -1.12 -1.73; O 0.59 -2.20 0.24; O 1.30 0.45 2.35; O -1.32 -1.12 2.19; Ti -1.37 -2.51 0.33; Ti 0.94 -2.25 -1.64; Sr -2.65 0.77 1.00; O 2.17 -1.05 -2.00; Sr 0.73 0.90 -2.92; Sr 3.15 0.09 -0.12; Ti -0.13 -0.25 3.19; Ti -2.37 -0.64 -2.12; O -2.93 -1.59 -0.15; O 2.42 2.02 -1.57"}, "hops": [{"top_eV": 1.95, "neighbours_at_the_top_Å": "O 1.98, O 2.13, Sr 2.81, Sr 2.86, Sr 2.89", "next_site_eV": 0.46, "neighbours_there_Å": "O 1.94, O 1.96, Ti 2.45, Sr 3.17, Sr 3.58", "guest_moves_Å": 6.2, "film's_largest_move_Å": 1.0, "lesser_sites_passed": 5}, {"top_eV": 1.29, "neighbours_at_the_top_Å": "O 2.10, O 2.13, O 2.21, O 2.37", "next_site_eV": 0.69, "neighbours_there_Å": "O 1.94, O 2.03, Ti 2.52, O 2.58, Sr 3.28", "guest_moves_Å": 2.1, "film's_largest_move_Å": 1.5, "lesser_sites_passed": 8}, {"top_eV": 1.79, "neighbours_at_the_top_Å": "O 2.21, O 2.31, O 2.39, Ti 2.45, O 2.58, Sr 2.96", "next_site_eV": 0.92, "neighbours_there_Å": "O 2.04, O 2.09, O 2.20, Ti 2.60, Ti 2.62, Sr 2.93", "guest_moves_Å": 2.3, "film's_largest_move_Å": 0.8, "lesser_sites_passed": 3}, {"top_eV": 1.82, "neighbours_at_the_top_Å": "O 1.95, O 2.15, O 2.15, Ti 2.52, Sr 2.81, Sr 2.87, Sr 3.15", "next_site_eV": 1.18, "neighbours_there_Å": "O 1.92, O 1.94, Sr 2.84, Sr 2.94, Sr 3.02", "guest_moves_Å": 1.5, "film's_largest_move_Å": 1.2, "lesser_sites_passed": 1}, {"top_eV": 2.02, "neighbours_at_the_top_Å": "O 2.03, O 2.15, O 2.29, Sr 2.94, Sr 3.14, Sr 3.16", "next_site_eV": 1.09, "neighbours_there_Å": "O 1.93, O 1.98, Ti 2.45, Sr 3.02, Sr 3.44", "guest_moves_Å": 3.1, "film's_largest_move_Å": 1.3, "lesser_sites_passed": 2}, {"top_eV": 1.98, "neighbours_at_the_top_Å": "O 1.94, O 2.21, O 2.23, Ti 2.53, Sr 3.15, Sr 3.36", "next_site_eV": 0.73, "neighbours_there_Å": "O 2.00, O 2.04, O 2.31, O 2.46, Ti 2.50, Ti 2.54", "guest_moves_Å": 1.6, "film's_largest_move_Å": 2.2}], "film's_bonds_changed_at_the_end": {"broken": {"Sr–O": 1}, "made": {"Sr–O": 4}}, "lasting_change_in_the_film_eV": 0.0}}}, "run_times": ["further relaxations at one charge, in r²SCAN at the searches' cutoff, in our DFT code, 2 runs (106 atoms): 133 to 155 s each on one H100.", "a stretch of the search for hops, in r²SCAN at the searches' cutoff, in our DFT code, 4 runs (106 atoms): 783 to 2,275 s each on one H100.", "searches for saddles and their ends with a learned potential, and not DFT, 4 runs (106 atoms): 354 to 417 s each on one shared H100.", "saddles from proposed paths, in r²SCAN at the searches' cutoff, in our DFT code, 2 runs (106 atoms): 325 to 381 s each on one H100.", "bands that could complete a lower chain, in r²SCAN at the searches' cutoff, in our DFT code (106 atoms): 83 s on one H100.", "single points in r²SCAN, with the search for lower states, in our DFT code, 7 runs (105 to 106 atoms): 153 to 970 s each on 8 vCPUs (AMD EPYC 9755, Intel Xeon 6975P-C).", "single points in r²SCAN, then r²SCAN+rVV10, then PBEsol, with the search for lower states, in our DFT code, 6 runs (106 atoms): 237 to 331 s each on 8 vCPUs (AMD EPYC 9755).", "single points in HSE06, then DD-PBE0, with the search for lower states, in our DFT code, 6 runs (106 atoms): 30 to 41 s each on one H100.", "relaxations of the film with the guest taken out, in r²SCAN at the searches' cutoff, in our DFT code, 2 runs (105 atoms): 170 to 311 s each on 4 vCPUs (AMD EPYC, AMD EPYC 9755)."]}